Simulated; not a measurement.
{"formula": "UTeS", "space_group": "Pnma", "property": "band gap", "method": {"name": "HSE06, without phonons or spin–orbit coupling", "program": "dft", "known_error": "We have no test on such magnets, and in our tests on four magnetic dioxides of actinides HSE06 missed the measured gap by 0.3 eV on average."}, "notes": ["HSE06 with spin–orbit coupling isn't set up here for magnets.", "Spin–orbit coupling, which is left out, splits a partly filled f shell, and may change this gap markedly.", "The remaining notes are on the crystal's structure and ground state.", "A partly filled 5f shell has several states in r²SCAN, and a calculation can end in one that is up to 0.1 eV per atom above the lowest, with another gap and another ranking of the magnetic orders. In our tests, r²SCAN's volumes for metals with moments on uranium ran from 4% too small to 7% too large.", "DFT can miss strong correlation in the 5f bands of uranium, so the real states at the Fermi level may be quite different.", "r²SCAN can give a metal moments that are too large, or that the real one lacks, and can choose the wrong order."], "caution": "The crystal's structure or ground state is in some doubt; see the notes after the results.", "values": {"band_gap_eV": 0.43, "gap_type": "direct", "valence_top_at": "Γ", "conduction_bottom_at": "Γ", "least_direct_gap_eV": 0.43, "band_gap_with_spin_orbit_eV": null}, "structure": {"cell": {"a": 7.762, "b": 4.313, "c": 8.959}, "sites": [["U", "4c", 0.209, 0.25, 0.1217], ["Te", "4c", 0.4727, 0.25, 0.8377], ["S", "4c", 0.3533, 0.25, 0.4323]], "relaxed_in": "r²SCAN", "starting_structure": "a calculated one from the Materials Project"}, "ground_state": {"method": "r²SCAN", "program": "dft", "energy_above_hull_meV_per_atom": 0, "band_gap_eV": 0.0, "band_gap_with_spin_orbit_eV": 0.0, "magnetic_order": "antiferromagnetic"}, "notes_on_the_results": {"notes": ["The remaining notes are on the crystal's structure and ground state.", "The ground state's moments on uranium are the spins alone, without the orbital moments that spin–orbit coupling brings. The real moments on uranium, and their order, may be quite different, and in many such metals they vanish.", "The ground state's bands, in r²SCAN, touch or overlap only slightly, and that functional can close a real gap.", "Spin–orbit coupling takes the ground state's density of states at the Fermi level from 0.14 to 0.29 per eV per atom."]}, "run_times": {"this_property": ["HSE06 single point with band energies, 2 runs (12 atoms, 72 k-points, spin-polarised): 16 min (bands at 5 k-points) and 17 min (bands at 8 k-points) on 16 vCPUs (AMD EPYC).", "HSE06 single point with band energies (12 atoms, 72 k-points, bands at 8 k-points, spin-polarised): 10 min on 32 vCPUs (AMD EPYC).", "PBEsol+U single point, 2 runs (12 atoms, 8 k-points, spin-polarised): 32 to 82 s each on 4 vCPUs (AMD EPYC).", "PBEsol+U search for the lowest filling of the orbitals (12 atoms, 8 k-points, spin-polarised, light settings): 2.0 min on 4 vCPUs (AMD EPYC).", "Together these used 14 vCPU-hours."]}}